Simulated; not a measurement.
{"formula": "MgGaSn", "space_group": "P-1", "property": "electric field gradients and quadrupole couplings", "method": {"name": "r²SCAN", "program": "dft", "known_error": "In our tests on 74 crystals, 83 quadrupole couplings of various elements lay typically 10% from the measured ones, and within 25% four times in five, though small ones can be far off."}, "notes": ["The gradients are for atoms at rest. Vzz is the tensor's principal value of largest size. A coupling is the size of eQVzz/h, for the isotope's tabulated quadrupole moment Q (Stone, IAEA, INDC(NDS)-0833, 2021).", "Spin–orbit coupling is left out, which can move the gradients at and beside Sn. In our tests it moved some heavy elements' by next to nothing, and Bi's in Bi₂Se₃ by over half.", "The remaining notes are on the crystal's structure and ground state.", "r²SCAN puts grey tin, the reference for Sn, about 0.1 eV per atom too far below white tin, the metal (against the real difference in Mehl et al., arXiv:2010.07168). So a metal's formation energy can be about 0.1 eV too high for each Sn atom, as our fit to measured intermetallics also finds, with a wide scatter. That changes its energy above the hull only where elemental Sn is a competing phase."], "caution": "Some of these results are doubtful; see the notes after them.", "values": {"sites": {"Mg": {"Vzz_1e21_V_per_m2": 0.81, "asymmetry": 0.98, "isotope": "25Mg", "quadrupole_coupling_size_MHz": 3.91, "highest_NQR_line_MHz": 1.04}, "Ga": {"Vzz_1e21_V_per_m2": 2.91, "asymmetry": 0.67, "Vzz_axis": "at 26° to its shortest bond (to Ga)", "isotope": "69Ga", "quadrupole_coupling_size_MHz": 12.0, "highest_NQR_line_MHz": 6.45}, "Sn": {"Vzz_1e21_V_per_m2": 7.49, "asymmetry": 0.78}}}, "structure": {"cell": {"a": 4.461, "b": 5.478, "c": 5.953, "alpha": 73.27, "beta": 80.01, "gamma": 79.82}, "sites": [["Mg", "2i", 0.1495, 0.1532, 0.1339], ["Ga", "2i", 0.3235, 0.6145, 0.158], ["Sn", "2i", 0.3036, 0.2211, 0.5927]], "relaxed_in": "r²SCAN", "starting_structure": "a calculated one from the Alexandria database"}, "ground_state": {"method": "r²SCAN", "program": "dft", "energy_above_hull_meV_per_atom": 120, "magnetic_order": "none"}, "notes_on_the_results": {"notes": ["By Löwdin's projections, Ga's p orbital along the axis of Vzz holds 0.79 electrons, and the two across it 0.90 each on average. These counts move charge from anions to cations, so they compare only between sites with like neighbours, and to about 0.03 electron. In our tests an imbalance of under 0.2 electron followed the gradient poorly.", "At Mg and Sn, a coarser mesh of k-points may change the gradient by up to a quarter, or by 0.04 × 10²¹ V/m² where it is small.", "Where the asymmetry is near 1, Vzz's sign and axis say little.", "The remaining notes are on the crystal's structure and ground state.", "The crystal's relaxation moved far from the starting structure.", "Another structure of this formula, one built by analogy with a form of CaGaSn, in space group P6_3/mmc, lies 13 meV per atom below the crystal."]}, "run_times": {"this_property": ["r²SCAN single point with electric field gradients, 2 runs (6 atoms): 25 s (1,440 k-points) and 43 s (2,964 k-points) on 16 vCPUs (Intel Xeon).", "r²SCAN single point (6 atoms, 648 k-points): 20 s on 16 vCPUs (Intel Xeon).", "Together these used 23 vCPU-minutes."]}}